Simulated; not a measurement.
{"formula": "Ba3Co(CN)3", "space_group": "P6_3/m", "property": "surface energy and band edges", "of": {"face": "(1 1 -2 0)", "termination": "N, with Ba at 0.45 Å, CN at 1.19 Å and Ba at 1.53 Å beneath it as cut"}, "method": {"name": "r²SCAN on a slab, with HSE06 for the band edges that are marked so", "program": "dft", "known_error": "In our tests on ten faces, ionisation energies were on average 0.4 eV off in HSE06 and 0.8 in r²SCAN, and up to 1.1 and 1.7 too low (MgO), and seven faces' affinities 0.3 and 0.4 eV off on average, and up to 0.9 and 1.2; the surface energy is untested."}, "notes": ["The cut isn't flat, but goes round some atoms.", "The cut breaks 13.2 Ba–N (2.76 to 3.33 Å) and 8.8 Ba–C (2.96 to 3.04 Å) bonds per nm², for the two new faces together.", "The slab is bare and stoichiometric. A learned potential (PET-OMat) chose its cut and starting positions, from which r²SCAN relaxed it, with its middle held. A reconstruction may have been missed."], "caution": "Some of these results are doubtful; see the notes after them.", "structure": {"cell": {"a": 9.069, "c": 5.775}, "sites": [["Ba", "6h", 0.3775, 0.0691, 0.25], ["Co", "2c", "1/3", "2/3", 0.25], ["C", "6h", 0.156, 0.6941, 0.25], ["N", "6h", 0.0317, 0.7155, 0.25]], "relaxed_in": "r²SCAN", "starting_structure": "a calculated one from the Materials Project", "slab": {"atoms": 100, "thickness_A": 22.7, "surface_cell": {"a": 5.77, "b": 15.71, "gamma": 90.0}}}, "values": {"surface_energy_J_per_m2": 0.57, "ionisation_energy_eV": 1.93, "electron_affinity_eV": 1.15, "ionisation_energy_hse06_eV": 2.04, "electron_affinity_hse06_eV": 0.86, "gap_at_face_eV": 0.79, "tensile_surface_stress_averaged_over_directions_N_per_m": 0.7, "outer_atoms_move_out_from_slab_middle_A": {"N": 0.0}}, "ground_state": {"method": "r²SCAN", "program": "dft", "energy_above_hull_meV_per_atom": 0, "magnetic_order": "none"}, "notes_on_the_results": {"notes": ["The band edges in HSE06 rest on its gap for the crystal, of 1.18 eV. If this gap lies between the filled and the empty d levels of Co, HSE06 may overstate it, since in pyrite it sets such levels over 1 eV farther apart than GW does (Zhang and Jiang, 2021, Front. Chem. 9, 747972).", "The remaining notes are on the crystal's structure and ground state.", "At its size, the gap in r²SCAN is typically 20 to 40% too narrow, by our tests, and can be under half the real one."]}, "run_times": {"this_property": ["The learned potential PET-OMat, first guess at the structure, which DFT may not use (20 atoms): 12 s on 4 vCPUs (AMD EPYC).", "The learned potential PET-OMat, screening and relaxations of candidate slabs, 4 runs: from 1.9 min (at most 128 atoms, 1 face) to 17 min (at most 128 atoms, 14 faces) on 16 vCPUs (AMD EPYC), summing to 30 min.", "r²SCAN relaxation in a fixed cell, 6 runs (cell with vacuum): from 19 s (40 atoms, 9 k-points, 7 steps) to 77 s (100 atoms, 8 k-points, 5 steps) on 16 vCPUs (AMD EPYC), summing to 3.9 min.", "r²SCAN single point, 7 runs (cell with vacuum): from 10 s (40 atoms, 16 k-points) to 54 s (100 atoms, 10 k-points) on 16 vCPUs (AMD EPYC), summing to 3.0 min.", "r²SCAN single point, 5 runs: from 16 s (20 atoms, 96 k-points) to 28 s (20 atoms, 100 k-points) on 4 vCPUs (AMD EPYC), summing to 1.8 min.", "r²SCAN single point with band energies, 3 runs (cell with vacuum): from 27 s (60 atoms, 16 k-points, bands at 6 k-points) to 2.0 min (100 atoms, 10 k-points, bands at 18 k-points) on 16 vCPUs (AMD EPYC), summing to 3.6 min.", "r²SCAN single point with band energies, 2 runs (20 atoms, bands at 1 k-point): 15 s (45 k-points) and 18 s (80 k-points) on 4 vCPUs (AMD EPYC).", "HSE06 single point with band energies (20 atoms, 45 k-points, bands at 2 k-points): 30 s on 16 vCPUs (AMD EPYC).", "HSE06 single point (20 atoms, 45 k-points): 1.8 min on 16 vCPUs (AMD EPYC).", "HSE06 single point, 3 runs (cell with vacuum): from 32 s (40 atoms, 4 k-points) to 2.6 min (60 atoms, 6 k-points) on 16 vCPUs (AMD EPYC), summing to 4.0 min.", "Together these used 13 vCPU-hours.", "These runs were for 3 cuts of its faces together."]}}